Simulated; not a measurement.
{"formula": "Mo2Mn5SiB2", "space_group": "P4/mbm", "property": "magnetic ground state among collinear orders", "method": {"name": "r²SCAN", "program": "dft", "known_error": "On metals of V to Ni other than oxides and halides in our tests, it told rightly whether a magnet has a net moment or is an antiferromagnet in 82 of 96, made strong magnets' net moments 14% too large on average, and gave moments to 13 of 22 that have no magnetic order. Its competing phases and elements may have used any of our builds. Put on one zero, their energies agreed within 0.13 meV per atom in nine of ten, but about one magnetic run in fifty ended in another state."}, "notes": ["The moments are spins alone, and a site's is that within a sphere whose radius is about 0.4 of its atom's shortest bond.", "A label such as Mn1 counts that element's sites, in the structure's order.", "Plain r²SCAN's moments in the antiferromagnetic metals that we tested were about right where the measured ones are large, but 1 to 2 μB too high where those are about 2 μB or less. Plain r²SCAN also gives moments, small or large, to many metals that have no magnetic order."], "caution": "Some of these results are doubtful; see the notes after them.", "values": {"magnetic_order": "antiferromagnetic", "kind_of_order_is_decided_in_this_method": false, "net_moment_μB_per_formula_unit": 0.0, "site_moments_μB": {"Mo": [0.14, -0.14], "Mn1": [0.12, -0.12], "Mn2": [2.48, -2.48], "B": [0.13, -0.13]}, "list_of_orders": [{"order": "the ground state's order (spins opposed in all of the Mn2–Mn2 pairs at 2.69 Å)", "energy_meV_per_magnetic_atom": -34}, {"order": "spins opposed in none of the Mn1–Mn2 pairs at 2.47 Å, all of the Mn2–Mn2 pairs at 2.69 Å and all of the Mn1–Mn2 pairs at 4.12 Å", "energy_meV_per_magnetic_atom": -31}, {"order": "parallel spins on Mn2 with Mo and Mn1 opposed", "energy_meV_per_magnetic_atom": -7.3}, {"order": "parallel spins on Mn1 and Mn2 with Mo opposed", "energy_meV_per_magnetic_atom": 0}]}, "structure": {"cell": {"a": 8.475, "c": 3.142}, "sites": [["Mo", "4g", 0.1716, 0.6716, 0], ["Mn", "2c", 0, 0.5, 0.5], ["Mn", "8j", 0.0641, 0.2154, 0.5], ["Si", "2a", 0, 0, 0], ["B", "4g", 0.3787, 0.8787, 0]], "relaxed_in": "r²SCAN", "starting_structure": "a calculated one from the Alexandria database"}, "ground_state": {"method": "r²SCAN", "program": "dft", "energy_above_hull_meV_per_atom": 177}, "notes_on_the_results": {"notes": ["By their coarse meshes of k-points, the list's energies can be several meV off.", "The magnetic order is undecided, since the lowest states are too close to rank with confidence. One of them has a net moment of 0.8 μB per formula unit, and the values are for another. Spins are parallel out to 2.64 Å, and opposed in all of the Mn2–Mn2 pairs at 2.69 Å and in none at 3.14 Å.", "This is the lowest state found from 46 collinear starts. The list's distances and energies, per magnetic atom, are from rougher runs with fewer k-points, on one structure close to the final one. With the two compared states relaxed and with the full k-points, this state lies 8.3 meV per magnetic atom below parallel spins. The list leaves out further states, from +27 up. The atoms that count as magnetic here are 4/5 of the Mn."]}}